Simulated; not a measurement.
{"formula": "BaPdNpTe3", "space_group": "P2_1/m", "property": "plasma frequency and Fermi velocity", "method": {"name": "r²SCAN+rVV10", "program": "The DFT code and BoltzTraP2 26.3.1", "known_error": "In our tests on 28 metals, its plasma frequencies missed the measured ones by 13% in the median and were mostly too high, most of all in the magnets Fe and FeSn, at 1.7 and 2.6 times the measured."}, "notes": ["BoltzTraP2 interpolated the bands from 396 irreducible k-points. The sums over the Fermi surface are at 300 K, without spin–orbit coupling. The plasma frequency is Drude's, unscreened. All electrons are taken to have one mean free path λ, which isn't calculated. Correlations that make electrons heavier are left out.", "In reality an actinide's 5f bands are much changed by spin–orbit coupling and by correlation, which are left out, so these figures are only a rough guide wherever those bands reach the Fermi level.", "These are the figures of the magnetic order that is given, and can change much with that order.", "The remaining notes are on the crystal's structure and ground state.", "A partly filled 5f shell has several states in r²SCAN, and a calculation can end in one that is up to 0.1 eV per atom above the lowest, with another gap and another ranking of the magnetic orders. In our tests, r²SCAN's volumes for metals with moments on uranium, plutonium or americium ran from 6% too small to 15% too large.", "The ground state's moments on neptunium are the spins alone, without the orbital moments that spin–orbit coupling brings. The real moments on neptunium, and their order, may be quite different, and in many such metals they vanish.", "DFT can miss strong correlation in the 5f bands of neptunium, so the real states at the Fermi level may be quite different.", "r²SCAN+rVV10 can give a metal moments that are too large, or that the real one lacks, and can choose the wrong order."], "caution": "Some of these results are doubtful; see the notes after them.", "values": {"plasma_frequency_eV": 1.4, "rms_fermi_velocity_1e5_m_per_s": 2.86, "resistivity_times_mean_free_path_1e-16_ohm_m2": 76.0, "lowest_plasma_frequency_eV": 0.4, "highest_plasma_frequency_eV": 2.31, "resistivity_times_mean_free_path_along_best_axis_1e-16_ohm_m2": 28.6, "resistivity_times_mean_free_path_along_worst_axis_1e-16_ohm_m2": 718, "spin_polarisation_of_current_percent": -2}, "structure": {"cell": {"a": 9.309, "b": 4.518, "c": 9.888, "beta": 104.18}, "sites": [["Ba", "2e", 0.1831, 0.25, 0.2446], ["Pd", "2e", 0.0859, 0.25, 0.5766], ["Np", "2e", 0.6773, 0.25, 0.1582], ["Te", "2e", 0.1038, 0.25, 0.8718], ["Te", "2e", 0.5562, 0.25, 0.8257], ["Te", "2e", 0.7883, 0.25, 0.4775]], "relaxed_in": "r²SCAN+rVV10", "starting_structure": "a calculated one from the Alexandria database"}, "ground_state": {"method": "r²SCAN+rVV10", "program": "dft", "energy_above_hull_meV_per_atom": null, "magnetic_order": "ferromagnetic", "kind_of_order_is_decided_in_this_method": false}, "notes_on_the_results": {"notes": ["The plasma frequency is 2.31 eV along b, 0.64 at 8° from the normal to the ab plane and 0.40 at 8° from a, with a root mean square of 1.40.", "The resistivity times λ is 28.6 × 10⁻¹⁶ Ω m² along b, 324 at 10° from the normal to the ab plane and 718 at 10° from a, with a harmonic mean of 76.0.", "The mean plasma frequency is 0.98 eV for the majority spin and 1.00 eV for the minority spin, which add in squares. In these sums the two spins have 0.20 and 0.11 states per eV and atom, with root-mean-square velocities of 2.48 and 3.45 × 10⁵ m/s. With one relaxation time, the current's spin polarisation is 2%, in favour of the minority spin.", "Its free electrons move almost only along one direction. Such a metal often opens a gap by a Peierls distortion, which needs a larger cell or less symmetry than the relaxation allows.", "The remaining notes are on the crystal's structure and ground state.", "The magnetic order is undecided, since the states that were compared may fill their orbitals differently.", "Spin–orbit coupling's changes are from two runs, with it and without it. The run without it is a repeat with damped mixing, since a first one ended in another state. The run without it has the ground state's energy to within 3 meV per atom, and no repeat with it ended clearly lower, though a few starts can't rule out a lower state."]}, "run_times": {"this_property": ["r²SCAN+rVV10 single point with band energies, with its SCF unconverged, 5 runs (12 atoms, 280 k-points, spin-polarised): from 4.3 min (bands at 320 k-points) to 12 min (bands at 56 k-points) on 16 vCPUs, summing to 48 min.", "r²SCAN+rVV10 single point with band energies, 5 runs (12 atoms, 280 k-points, spin-polarised): from 5.5 min (bands at 155 k-points) to 23 min (bands at 320 k-points) on 32 vCPUs, summing to 58 min.", "BoltzTraP2, band interpolation and Boltzmann transport, 3 runs (12 atoms, 11 bands): from 2 s (56 irreducible k-points) to 3 s (396 irreducible k-points) on 4 vCPUs, summing to 7 s.", "Together these used 44 vCPU-hours."]}}